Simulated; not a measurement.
{"formula": "Ca2AlMoO5", "space_group": "Cc", "property": "band gap and magnetic moments under pressure", "method": {"name": "r²SCAN+U (U = 2.7 eV on Mo), from cells of slightly less and more volume with the shape and atoms relaxed, at 0 K", "program": "dft", "known_error": "In our tests of r²SCAN on nine mostly stiff crystals without moments, the gap's dE/d ln V was on average 1.0 eV from the measured one and its dE/dP 7 meV per GPa, though a soft crystal's error per GPa can be many times that, and those tests say nothing of a magnet's slopes."}, "notes": ["The remaining notes are on the crystal's structure and ground state.", "The gap in r²SCAN+U may be too narrow, but a U on Mo or W can also open a gap in a crystal that is really a metal.", "r²SCAN+U can choose the wrong magnetic order, or give one to a crystal that really has none."], "caution": "Some of these results are doubtful; see the notes after them.", "structure": {"cell": {"a": 15.267, "b": 5.768, "c": 5.623, "beta": 110.55}, "sites": [["Ca", "4a", 0, 0.2185, 0], ["Ca", "4a", 0.2289, 0.2735, 0.1368], ["Al", "4a", 0.361, 0.1756, 0.7741], ["Mo", "4a", 0.1134, 0.2518, 0.5696], ["O", "4a", 0.0904, 0.4465, 0.8533], ["O", "4a", 0.1356, 0.0514, 0.2872], ["O", "4a", 0.2621, 0.3399, 0.7515], ["O", "4a", 0.3588, 0.0733, 0.4658], ["O", "4a", 0.465, 0.3337, 0.8897]], "relaxed_in": "r²SCAN+U (U = 2.7 eV on Mo)", "starting_structure": "a calculated one from the Materials Project"}, "values": {"gap_slope_with_pressure_meV_per_GPa": 4.4, "gap_slope_with_log_volume_eV": -0.57, "least_direct_gap_slope_with_log_volume_eV": -1.04, "log_moment_slope_with_log_volume": 0.25, "hydrostatic_bulk_modulus_GPa": 130}, "ground_state": {"method": "r²SCAN+U", "program": "dft", "energy_above_hull_meV_per_atom": 26, "band_gap_eV": 2.23, "magnetic_order": "antiferromagnetic"}, "notes_on_the_results": {"notes": ["With 2% less and more volume (steps of 0.02 in ln V), and the shape and atoms relaxed, in the same magnetic order, the pressure changes by +2.70 and −2.49 GPa, which is a bulk modulus of 130 GPa. Each 1% of volume changes a by 0.31%, b by 0.35% and c by 0.25%, and the angles too.", "The r²SCAN+U gap changes by +13 meV when squeezed and by −10 meV when stretched, so dE/d ln V is −0.57 eV and dE/dP is 4.4 meV per GPa.", "The least direct gap changes by +22 meV when squeezed and by −20 meV when stretched, so its dE/d ln V is −1.04 eV and its dE/dP is 8.0 meV per GPa.", "The integral of the spin density's size, which is 0.32 μB per atom, changes by −0.49% when squeezed and by +0.49% when stretched, so d ln m/d ln V is 0.25.", "A slope of under 1 eV in the volume is within the method's error, so even its sign is unsure."]}, "run_times": {"this_property": ["r²SCAN+U relaxation in a fixed cell, 7 runs (18 atoms, 160 k-points, spin-polarised): from 45 s (3 steps) to 95 s (4 steps) on 16 vCPUs (AMD EPYC), summing to 8.5 min.", "r²SCAN+U single point with band energies, 3 runs (18 atoms, 160 k-points, spin-polarised): from 46 s (bands at 90 k-points) to 55 s (bands at 96 k-points) on 16 vCPUs (AMD EPYC), summing to 2.6 min.", "Together these used 3.0 vCPU-hours."]}}